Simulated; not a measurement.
{"formula": "Y2CuZn2", "space_group": "Immm", "property": "relaxed structure and formation energy", "method": {"name": "r²SCAN", "program": "dft", "known_error": "On alloys and other crystals with few anions or none in our tests, it missed measured formation enthalpies by 0.05 eV per atom and volumes by 1.5% on average. Its competing phases and elements may have used any of our builds. Put on one zero, their energies agreed within 0.13 meV per atom in nine of ten, but about one magnetic run in fifty ended in another state."}, "notes": ["A learned potential took the relaxation's first steps, and DFT finished it. No distortion of lower symmetry was looked for, except any that an order of spins or orbitals brings, so the crystal may be unstable against one.", "The hull is built from a list of measured and predicted phases of these elements, in the same method. Most of those were relaxed by a learned potential and then loosely by DFT, which in a few left the potential's cell as it was.", "In our tests the cohesive energies of 22 transition metals missed by 0.4 eV per atom on average, and a compound carries its elements' errors in proportion.", "The states at the Fermi level are averaged over about 0.1 eV.", "The formation energy is relative to hcp Y (ferromagnetic in r²SCAN, unlike the real metal; the moments lower that metal by about 40 meV per Y atom), fcc Cu and hcp Zn.", "Our list of phases has no other structure of this formula, so none was compared."], "values": {"formation_energy_eV_per_atom": -0.284, "energy_above_hull_meV_per_atom": 85, "cohesive_energy_eV_per_atom": 3.3, "band_gap_eV": 0.0, "states_at_fermi_level_per_eV_per_atom": 0.8, "unenhanced_sommerfeld_coefficient_mJ_per_K2_per_mol_of_atoms": 1.89, "density_g_per_cm3": 6.07, "volume_Å3_per_atom": 20.35, "magnetic_order": "none", "dimensions_of_bonding": 3, "is_polar": false, "nearest_neighbours_Å": {"Cu–Zn": 2.51, "Y–Zn": 3.07}, "neighbours": {"Y": "6 Zn at 3.07 Å, 4 Cu (2 at 3.15 and 2 at 3.51 Å) and 5 Y (4 at 3.52 and 1 at 3.54 Å)", "Cu": "4 Zn at 2.51 Å and 8 Y (4 at 3.15 and 4 at 3.51 Å) [icosahedron]", "Zn": "2 Cu at 2.51 Å, 2 Zn at 2.61 Å and 6 Y at 3.07 Å"}, "lowest_mixture_of_other_formulas": [{"formula": "YZn2", "space_group": "Imma", "share_of_atoms": 0.6, "formation_energy_eV_per_atom": -0.453, "structure_is_by_analogy": true}, {"formula": "YCu", "space_group": "Pnma", "share_of_atoms": 0.4, "formation_energy_eV_per_atom": -0.242, "structure_is_from": "the Materials Project"}], "energy_above_that_mixture_meV_per_atom": 85}, "structure": {"cell": {"a": 4.29, "b": 5.217, "c": 9.093}, "sites": [["Y", "4i", 0, 0, 0.3054], ["Cu", "2b", 0, 0.5, 0.5], ["Zn", "4g", 0, 0.2499, 0]], "relaxed_in": "r²SCAN", "before_relaxation": {"source": "a calculated one from the Alexandria database", "space_group": "Immm", "cell": {"a": 4.206, "b": 5.52, "c": 9.008}, "sites": [["Y", "4i", 0, 0, 0.3005], ["Cu", "2b", 0, 0.5, 0.5], ["Zn", "4g", 0, 0.2541, 0]]}}, "notes_on_the_results": {"notes": ["No lower state came from starting with parallel or opposed spins."]}, "run_times": {"relaxation_and_ground_state": ["The learned potential PET-MAD, first guess at the structure, which DFT may not use (5 atoms): 20 s on 4 vCPUs (AMD EPYC).", "r²SCAN single point, 13 runs: from 5 s (5 atoms, 384 k-points, light settings) to 44 s (10 atoms, 160 k-points, spin-polarised, light settings) on 4 vCPUs, summing to 4.8 min.", "r²SCAN single point, 4 runs (10 atoms, 192 k-points, spin-polarised, light settings): 6 to 21 s each on 16 vCPUs, summing to 41 s.", "r²SCAN relaxation (5 atoms, 432 k-points, 6 steps): 12 s on 4 vCPUs (AMD EPYC).", "r²SCAN single point with band energies (5 atoms, 576 k-points, bands at 348 k-points): 23 s on 4 vCPUs (Intel Xeon).", "Together these used 34 vCPU-minutes."]}}